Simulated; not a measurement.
{"formula": "TlCdTeCl", "space_group": "P3m1", "property": "refractive index and optical absorption", "method": {"name": "r²SCAN+rVV10 by independent particles, moved to HSE06's gap, without excitons, local fields, phonons or spin–orbit coupling", "program": "dft", "known_error": "In our tests on 54 crystals with direct gaps over 1.2 eV, it missed the refractive index measured below the gap by 3% on average, while Abbe numbers were about a quarter too high, and absorption near the edge was often only half the measured."}, "notes": ["Local fields would lower the index and the absorption most for light polarised perpendicular to its layers. In our tests on four layered semiconductors, that index less the one within the layers was 0.2 to 0.6 too high, so a large birefringence may be half the real one, and a small one many times too small or of the wrong sign. If p, d or f levels of Tl and Te form a band edge, spin–orbit coupling mixes them, which can shrink the spread between polarisations.", "The onsets share the error of HSE06's gap. In our tests on ten halides of Tl or Pb, HSE06 without spin–orbit coupling missed the measured gap by 0.3 eV on average, either way.", "In our tests on five halides of Tl or Pb, HSE06's gap with the coupling was 0.4 to 1.0 eV narrower than the measured one.", "Coordinates of k are in the reciprocal axes of the conventional cell.", "The remaining notes are on the crystal's structure and ground state.", "Without spin–orbit coupling, the gap in r²SCAN+rVV10 of a halide of Tl or Pb is typically about 10% too narrow.", "With spin–orbit coupling a gap in r²SCAN+rVV10 is usually too narrow, so it needn't be nearer the real one than the gap without."], "caution": "Some of these results are doubtful; see the notes after them.", "structure": {"cell": {"a": 4.585, "c": 7.486}, "sites": [["Tl", "1a", 0, 0, 0], ["Cd", "1b", "1/3", "2/3", 0.4475], ["Te", "1c", "2/3", "1/3", 0.318], ["Cl", "1b", "1/3", "2/3", 0.7881]], "relaxed_in": "r²SCAN+rVV10", "starting_structure": "a calculated one from the Alexandria database"}, "values": {"refractive_index_at_long_wavelengths": 2.44, "electronic_permittivity": 5.96, "refractive_index_at_589_nm": 2.71, "refractive_index_at_589_nm_by_polarisation": {"across c": 2.82, "along c": 2.45}, "birefringence_at_long_wavelengths": 0.228, "birefringence_at_589_nm": 0.376, "abbe_number": null, "onset_of_direct_absorption_at_1_per_μm_eV": 2.52, "onset_above_band_gap_eV": 0.07, "onset_of_direct_absorption_at_10_per_μm_eV": 3.16, "direct_absorption_at_589_nm_per_μm": 0, "efficiency_of_an_ideal_solar_cell_0.5_μm_thick_by_direct_absorption_percent": 11.6}, "ground_state": {"method": "r²SCAN+rVV10", "program": "dft", "energy_above_hull_meV_per_atom": 63, "magnetic_order": "none"}, "notes_on_the_results": {"notes": ["Every transition is moved up by 0.37 eV, which makes the least direct gap 2.52 eV, as in HSE06. The band gap in HSE06 is 2.45 eV, and without phonons nothing is absorbed between the two.", "The transition across r²SCAN+rVV10's least direct gap, at a point near k = (0.01, 0.01, 0.5), is allowed: its Kane energy 2|p|²/m is 2.71 eV, as a mean over polarisations (3.5 across c and 1.2 along c). Another strong transition lies only 0.07 eV higher, and isn't counted.", "Some polarisation reaches 1 per μm at 2.52 eV, and at 2.60 eV all of them do, a spread of 0.08 eV. By axis, it is first reached at 2.52 eV across c and 2.60 eV along c.", "Up to 10 eV, the mean ε₂, smoothed by 0.1 eV, has peaks of 9.0 at 3.9 eV, 9.4 at 5.5 eV, 3.6 at 8.5 eV and 2.5 at 9.5 eV.", "The mean index rises by 0.4095 from 656 to 486 nm, for an Abbe number of 4.2, which doesn't count, since the crystal absorbs at or near those wavelengths.", "Sunlight (AM1.5G) offers 6.9 mA/cm² above the band gap of 2.45 eV, of which a film 500 nm thick on a mirror, with no reflection at its front, absorbs 5.9 by direct transitions. With only the radiative loss of a perfect absorber with that gap, a film's efficiency would be 11.6%.", "Spin–orbit coupling, which is left out, narrows the least direct gap by 0.34 eV, and may move the onsets by as much. A solar cell's efficiency could be far from this one."]}, "run_times": {"this_property": ["HSE06 single point with band energies (4 atoms, 75 k-points, bands at 5 k-points): 18 s on 16 vCPUs (Intel Xeon).", "r²SCAN+rVV10 single point with independent-particle optics (4 atoms, 144 k-points, 53 bands, k·p interpolation between the k-points): 56 s on 4 vCPUs (Intel Xeon).", "r²SCAN+rVV10 single point with independent-particle optics (4 atoms, 144 k-points, 1 k-point for the optics, 9 empty bands): 10 s on 4 vCPUs (Intel Xeon).", "Together these used 9.2 vCPU-minutes."]}}